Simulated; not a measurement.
{"formula": "Ni2ZnSi", "space_group": "P4/mmm", "property": "plasma frequency and Fermi velocity", "method": {"name": "r²SCAN", "program": "The DFT code and BoltzTraP2 26.3.1", "known_error": "In our tests on 28 metals, its plasma frequencies missed the measured ones by 13% in the median and were mostly too high, most of all in the magnets Fe and FeSn, at 1.7 and 2.6 times the measured."}, "notes": ["BoltzTraP2 interpolated the bands from 1001 irreducible k-points. The sums over the Fermi surface are at 300 K, without spin–orbit coupling. The plasma frequency is Drude's, unscreened. All electrons are taken to have one mean free path λ, which isn't calculated. Correlations that make electrons heavier are left out."], "structure": {"cell": {"a": 2.725, "c": 6.066}, "sites": [["Ni", "2g", 0, 0, 0.2823], ["Zn", "1c", 0.5, 0.5, 0], ["Si", "1d", 0.5, 0.5, 0.5]], "relaxed_in": "r²SCAN", "starting_structure": "a calculated one from the Alexandria database"}, "values": {"plasma_frequency_eV": 6.41, "rms_fermi_velocity_1e5_m_per_s": 7.14, "resistivity_times_mean_free_path_1e-16_ohm_m2": 8.87, "lowest_plasma_frequency_eV": 5.82, "highest_plasma_frequency_eV": 6.68, "resistivity_times_mean_free_path_along_best_axis_1e-16_ohm_m2": 7.88, "resistivity_times_mean_free_path_along_worst_axis_1e-16_ohm_m2": 11.8}, "ground_state": {"method": "r²SCAN", "program": "dft", "energy_above_hull_meV_per_atom": 34, "magnetic_order": "none"}, "notes_on_the_results": {"notes": ["The plasma frequency is 6.68 eV in the ab plane and 5.82 along c, with a root mean square of 6.41. On their own k-mesh, these sums have 0.35 states per eV and atom at the Fermi level.", "The resistivity times λ is 7.88 × 10⁻¹⁶ Ω m² in the ab plane and 11.8 along c, with a harmonic mean of 8.87."]}, "run_times": {"this_property": ["r²SCAN single point with band energies, 5 runs (4 atoms, 968 k-points): from 9 s (bands at 164 k-points) to 16 s (bands at 1,001 k-points) on 4 vCPUs (AMD EPYC), summing to 60 s.", "BoltzTraP2, band interpolation and Boltzmann transport, 3 runs (4 atoms, 4 bands): from 11 s (400 irreducible k-points) to 18 s (1,001 irreducible k-points) on 4 vCPUs (AMD EPYC), summing to 42 s.", "Together these used 6.8 vCPU-minutes."]}}